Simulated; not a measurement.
{"material": "amorphous SiO₂/largely crystalline HfO₂ with an oxide layer of 50% In and 50% U", "family": "dipole layers between amorphous silica and largely crystalline hafnia", "design": {"dopant": "U", "codopant": "In", "share": 50}, "added_cations_1e14_per_cm2": {"In": 3.63, "U": 3.63}, "method": "Learned potentials made this structure. NEP89 quenched the two films, and PET-MAD relaxed them, and then, with every mass set to 25 u, melted the middle of the stack at 5000 K, held it at 3200 K for 4.5 ps, cooled it to 1400 K in 9 ps and then to 100 K, and relaxed it. r²SCAN at 500 eV (PAW, Γ point, dipole correction) then relaxed it for up to 12 steps, towards 0.12 eV/Å. Atoms tagged 0 stayed where the potentials put them, and those tagged 2 moved as one body. The undoped stacks' and crystalline oxides' values were calculated beforehand in the DFT code, with the same PAW files. A threshold shift is the vacuum step of a blank, which is the same stack with a layer of HfO₂, less this stack's.", "check_against_measurements": "This method missed its check: for six elements, differences between mean shifts were 0.32 V off, where 0.25 was allowed and predicting no change gives 0.44. That supports a large change's direction, and not its size. The other quantities are unchecked. No measured shift was compared for In. No measured shift was compared for U.", "limits": "There is no silicon channel, gate metal or fixed charge, and the layer was put at the interface by hand. The potentials have no explicit long-range electrostatics. PET-MAD's energies favour large dipoles more than r²SCAN's do, so it probably exaggerates differences between layers. The slab's free faces can set its gap. The melt's height is fixed by an assumed volume for each oxide, which the added thickness mostly repeats.", "note": "This is one small glass. Its step scatters from glass to glass by 0.6 to 1.2 V, depending on the layer, so only the mean of many is a prediction. A state's shares are as the DFT code divides it among the atoms, and another division would give other shares.", "zero_of_the_shifts": "The blank only adds HfO₂ to HfO₂, which should shift nothing, yet its vacuum step lies 0.26 ± 0.05 V from that of the stack with no layer, for an unknown cause. So the zero of these shifts is unsure by about that much, and those from the blank were mostly more negative than the measured ones. This layer's mean shift is negative from the blank and positive from the stack with no layer, so the calculation doesn't show which way it moves a threshold.", "threshold_shift_of_all_cells_V": {"mean": -0.14, "standard_error": 0.062, "cells": 125, "mean_from_the_stack_with_no_layer": 0.115}, "r2SCAN": {"vacuum_step_hafnia_less_silica_eV": -1.704, "slab_gap_eV": 1.576, "highest_filled_state_shares": {"Si": 0.0, "O": 0.95, "Hf": 0.05, "In": 0.0, "U": 0.0}, "lowest_empty_state_shares": {"Si": 0.0, "O": 0.09, "Hf": 0.0, "In": 0.0, "U": 0.9}, "threshold_shift_V": -0.698, "largest_force_left_eV_per_angstrom": 0.959, "dopants": {"In": {"effective_coordination_number": 4.74, "oxygen_bond_angstrom": 2.121, "share_of_its_oxygens_on_Si": 0.25, "share_of_its_oxygens_on_Hf": 0.38}, "U": {"effective_coordination_number": 3.97, "oxygen_bond_angstrom": 1.983, "share_of_its_oxygens_on_Si": 0.12, "share_of_its_oxygens_on_Hf": 0.38}}, "Si_O_Si_bridges": 44, "oxygens_on_one_Si": 8, "O_O_bonds": 0}, "structure_from_the_learned_potentials": {"cell_angstrom": [10.5, 10.5, 30.0], "elements": "Si O O O O O Si Si Si O O Si O O O O Si O Si O O Si Si O O O Si O O Si O O Si Si O Si O Si O O Si Si Si O O O O O Si O O O O O O O O O Si O O O Si O Si O Si O O O Si O Hf Hf Hf O O O O O O O O O O O O Hf Hf Hf O O Hf Hf Hf O Hf Hf O Hf Hf O O O O O Hf O O O Hf Hf O Hf O O O Hf O Hf O O O O O O O O Hf O O O O O O Hf Hf Hf O Hf O O O O O In In In O O O U O O O O O O O O O O In O O U U O U O", "tags": "11100010111010010101100000010100011110001100100101010010101101101001010122221122211221111112112221212121112211112111221221111222221221212221112211111111111111111111111111", "positions_angstrom": [[9.156, 6.068, 11.35], [9.118, 5.268, 9.933], [4.656, 10.014, 10.065], [1.648, 9.165, 5.72], [3.771, 7.743, 5.342], [7.476, 1.032, 5.983], [2.404, 3.348, 11.146], [8.667, 5.42, 8.396], [7.359, 8.189, 11.076], [1.561, 2.019, 11.565], [6.114, 4.18, 10.779], [5.131, 8.196, 6.129], [0.567, 10.359, 12.89], [7.151, 5.95, 8.276], [3.136, 3.356, 7.285], [6.764, 8.355, 12.6], [9.757, 3.975, 6.373], [0.851, 5.071, 14.471], [4.71, 3.02, 7.257], [3.949, 2.823, 11.144], [2.02, 4.005, 9.659], [0.182, 9.459, 6.336], [2.316, 7.725, 6.038], [6.136, 0.165, 8.005], [9.752, 8.157, 5.998], [8.655, 4.036, 7.562], [6.038, 0.501, 6.445], [2.31, 9.924, 11.027], [9.465, 2.635, 5.568], [1.358, 5.681, 13.02], [4.958, 1.707, 6.319], [1.26, 6.576, 5.619], [10.224, 6.617, 6.183], [3.642, 9.057, 10.859], [2.1, 7.083, 13.313], [5.363, 2.808, 10.37], [7.878, 5.476, 12.173], [5.891, 5.716, 7.287], [1.317, 1.88, 8.587], [0.708, 3.971, 7.091], [6.098, 0.067, 9.635], [6.398, 5.589, 11.493], [0.189, 0.71, 8.745], [9.818, 6.382, 7.755], [6.589, 9.368, 16.151], [0.458, 9.828, 7.912], [9.933, 0.17, 5.62], [6.275, 1.456, 10.508], [9.016, 1.282, 6.336], [2.232, 4.537, 12.236], [6.062, 6.858, 6.113], [10.498, 0.391, 10.302], [9.345, 1.273, 7.957], [4.539, 5.926, 8.179], [3.477, 7.693, 9.982], [2.402, 7.455, 7.648], [8.898, 7.672, 11.113], [9.585, 5.311, 5.445], [1.116, 0.436, 11.509], [7.532, 10.043, 18.546], [4.741, 8.423, 7.7], [4.216, 8.585, 12.29], [7.901, 9.985, 16.942], [5.104, 2.772, 8.801], [5.323, 7.655, 13.02], [5.697, 9.625, 5.622], [1.774, 3.389, 8.156], [0.031, 5.878, 12.107], [5.662, 4.224, 6.687], [6.476, 6.918, 10.508], [3.788, 7.325, 8.455], [7.22, 9.504, 10.156], [4.324, 4.504, 24.218], [7.824, 9.756, 24.237], [6.074, 1.839, 23.122], [7.824, 0.724, 22.844], [2.556, 7.336, 21.032], [3.877, 8.759, 16.756], [6.075, 8.462, 24.606], [4.325, 3.251, 22.634], [7.827, 8.506, 22.651], [5.61, 6.472, 17.08], [4.452, 2.082, 15.235], [6.072, 5.651, 24.651], [6.07, 0.405, 24.658], [8.594, 0.835, 16.422], [6.01, 2.073, 20.994], [2.63, 6.097, 19.365], [4.339, 8.745, 20.566], [6.02, 6.094, 19.307], [6.172, 7.337, 20.922], [4.324, 0.723, 22.836], [9.525, 6.392, 19.119], [0.89, 3.286, 20.413], [4.323, 9.758, 24.233], [0.823, 0.725, 22.837], [0.824, 4.505, 24.224], [7.696, 3.386, 20.549], [4.326, 8.503, 22.65], [6.003, 0.817, 19.285], [7.822, 4.503, 24.222], [5.715, 1.057, 17.175], [2.574, 0.408, 24.654], [4.342, 4.744, 18.783], [2.524, 9.847, 20.745], [2.559, 4.575, 20.691], [2.575, 7.094, 23.131], [9.57, 3.212, 24.597], [9.562, 2.636, 20.94], [2.42, 5.728, 17.29], [4.301, 3.486, 20.526], [0.712, 8.842, 20.458], [9.577, 8.464, 24.607], [8.033, 8.882, 20.403], [0.668, 10.168, 15.924], [4.35, 10.11, 19.026], [7.824, 5.979, 22.838], [9.573, 1.842, 23.126], [5.978, 4.617, 20.74], [9.575, 7.095, 23.132], [2.576, 5.652, 24.651], [1.969, 3.297, 16.34], [9.853, 6.312, 17.05], [9.575, 9.93, 20.99], [2.565, 2.049, 20.947], [2.575, 3.212, 24.589], [0.819, 3.252, 22.64], [9.575, 0.407, 24.658], [2.574, 1.841, 23.12], [7.823, 3.252, 22.637], [4.31, 2.196, 18.982], [9.574, 5.652, 24.652], [0.825, 5.976, 22.838], [9.544, 7.186, 21.0], [0.824, 8.502, 22.65], [0.364, 8.651, 17.246], [0.824, 9.759, 24.233], [6.074, 7.094, 23.13], [6.072, 3.21, 24.591], [2.638, 0.752, 19.236], [6.21, 9.864, 20.711], [8.104, 4.963, 19.399], [4.325, 5.977, 22.833], [2.574, 8.464, 24.604], [9.578, 8.489, 18.955], [1.456, 9.021, 14.134], [0.745, 1.498, 16.775], [3.503, 6.927, 15.753], [7.492, 2.252, 18.94], [5.192, 7.634, 14.625], [1.087, 2.141, 18.799], [4.41, 10.483, 16.02], [1.121, 7.38, 18.898], [0.489, 4.856, 19.097], [7.552, 7.21, 18.502], [8.892, 8.738, 16.491], [4.3, 7.272, 19.189], [5.284, 6.074, 12.564], [1.12, 9.986, 18.623], [4.035, 4.882, 15.454], [2.895, 1.026, 17.127], [9.835, 3.262, 16.577], [7.896, 2.653, 16.971], [6.249, 3.79, 16.73], [3.282, 10.045, 14.508], [7.148, 7.199, 16.182], [0.706, 4.876, 16.518], [1.472, 7.67, 15.823], [4.269, 3.415, 16.71], [7.973, 6.118, 15.0]]}, "structure_after_r2SCAN": {"cell_angstrom": [10.5, 10.5, 30.0], "elements": "Si O O O O O Si Si Si O O Si O O O O Si O Si O O Si Si O O O Si O O Si O O Si Si O Si O Si O O Si Si Si O O O O O Si O O O O O O O O O Si O O O Si O Si O Si O O O Si O Hf Hf Hf O O O O O O O O O O O O Hf Hf Hf O O Hf Hf Hf O Hf Hf O Hf Hf O O O O O Hf O O O Hf Hf O Hf O O O Hf O Hf O O O O O O O O Hf O O O O O O Hf Hf Hf O Hf O O O O O In In In O O O U O O O O O O O O O O In O O U U O U O", "tags": "11100010111010010101100000010100011110001100100101010010101101101001010122221122211221111112112221212121112211112111221221111222221221212221112211111111111111111111111111", "positions_angstrom": [[9.171, 6.102, 11.35], [9.135, 5.297, 9.938], [4.59, 10.021, 10.074], [1.648, 9.165, 5.72], [3.771, 7.743, 5.342], [7.476, 1.032, 5.983], [2.394, 3.334, 11.134], [8.667, 5.42, 8.396], [7.307, 8.177, 11.076], [1.56, 1.999, 11.529], [6.165, 4.132, 10.799], [5.131, 8.196, 6.129], [0.388, 10.456, 12.85], [7.151, 5.95, 8.276], [3.136, 3.356, 7.285], [6.656, 8.361, 12.574], [9.757, 3.975, 6.373], [0.665, 4.975, 14.471], [4.71, 3.02, 7.257], [3.949, 2.848, 11.147], [2.017, 4.008, 9.661], [0.182, 9.459, 6.336], [2.316, 7.725, 6.038], [6.136, 0.165, 8.005], [9.752, 8.157, 5.998], [8.655, 4.036, 7.562], [6.038, 0.501, 6.445], [2.237, 9.89, 11.082], [9.465, 2.635, 5.568], [1.305, 5.591, 13.081], [4.958, 1.707, 6.319], [1.26, 6.576, 5.619], [10.224, 6.617, 6.183], [3.582, 9.049, 10.861], [2.152, 6.904, 13.528], [5.361, 2.796, 10.368], [7.914, 5.468, 12.183], [5.891, 5.716, 7.287], [1.317, 1.88, 8.587], [0.708, 3.971, 7.091], [6.048, 0.051, 9.628], [6.432, 5.55, 11.495], [0.189, 0.71, 8.745], [9.818, 6.382, 7.755], [6.102, 9.413, 16.191], [0.458, 9.828, 7.912], [9.933, 0.17, 5.62], [6.237, 1.427, 10.517], [9.016, 1.282, 6.336], [2.157, 4.465, 12.271], [6.062, 6.858, 6.113], [10.455, 0.39, 10.289], [9.345, 1.273, 7.957], [4.539, 5.926, 8.179], [3.448, 7.688, 9.979], [2.402, 7.455, 7.648], [8.857, 7.699, 11.146], [9.585, 5.311, 5.445], [1.06, 0.447, 11.485], [7.107, 10.045, 18.54], [4.741, 8.423, 7.7], [4.114, 8.525, 12.293], [7.468, 9.966, 16.925], [5.104, 2.772, 8.801], [5.247, 7.608, 12.984], [5.697, 9.625, 5.622], [1.774, 3.389, 8.156], [0.063, 5.986, 12.112], [5.662, 4.224, 6.687], [6.478, 6.872, 10.509], [3.788, 7.325, 8.455], [7.158, 9.475, 10.142], [3.986, 4.552, 24.193], [7.486, 9.805, 24.211], [5.736, 1.888, 23.096], [7.486, 0.773, 22.819], [2.161, 7.385, 20.981], [3.383, 8.732, 16.607], [5.738, 8.511, 24.581], [3.987, 3.3, 22.608], [7.49, 8.554, 22.626], [5.166, 6.722, 17.099], [4.102, 2.252, 15.26], [5.734, 5.7, 24.626], [5.733, 0.454, 24.632], [8.133, 0.837, 16.41], [5.67, 2.122, 20.974], [2.258, 6.174, 19.305], [4.026, 8.801, 20.531], [5.698, 6.126, 19.265], [5.911, 7.409, 20.828], [3.986, 0.772, 22.811], [9.192, 6.435, 19.093], [0.561, 3.335, 20.404], [3.986, 9.807, 24.208], [0.486, 0.774, 22.812], [0.486, 4.554, 24.199], [7.378, 3.401, 20.544], [3.989, 8.552, 22.625], [5.652, 0.89, 19.268], [7.485, 4.552, 24.197], [5.37, 1.329, 17.136], [2.236, 0.457, 24.629], [4.029, 4.742, 18.633], [2.225, 9.886, 20.707], [2.246, 4.636, 20.614], [2.238, 7.142, 23.106], [9.233, 3.26, 24.572], [9.238, 2.655, 20.91], [2.043, 5.912, 17.195], [3.953, 3.52, 20.512], [0.364, 8.872, 20.447], [9.239, 8.513, 24.582], [7.7, 8.997, 20.453], [0.235, 10.292, 15.931], [4.034, 10.12, 18.898], [7.487, 6.028, 22.813], [9.236, 1.891, 23.1], [5.615, 4.659, 20.666], [9.238, 7.144, 23.107], [2.238, 5.701, 24.626], [1.711, 3.372, 16.467], [9.533, 6.253, 16.995], [9.252, 10.013, 20.989], [2.212, 2.098, 20.931], [2.238, 3.261, 24.564], [0.482, 3.3, 22.615], [9.237, 0.456, 24.633], [2.236, 1.89, 23.095], [7.486, 3.301, 22.611], [3.943, 2.204, 19.006], [9.236, 5.701, 24.627], [0.488, 6.025, 22.812], [9.238, 7.261, 20.978], [0.487, 8.551, 22.625], [-0.089, 8.729, 17.212], [0.486, 9.807, 24.207], [5.737, 7.143, 23.105], [5.735, 3.259, 24.566], [2.291, 0.775, 19.224], [5.825, 9.953, 20.728], [7.866, 5.031, 19.592], [3.988, 6.026, 22.808], [2.236, 8.513, 24.579], [9.147, 8.522, 18.948], [1.119, 9.247, 14.241], [0.389, 1.572, 16.82], [3.051, 6.951, 15.478], [7.132, 2.322, 18.894], [5.019, 7.535, 14.589], [0.768, 2.176, 18.81], [4.078, 10.464, 16.095], [0.723, 7.443, 18.859], [0.201, 4.901, 19.035], [7.266, 6.986, 18.277], [8.459, 8.742, 16.5], [3.963, 7.273, 19.226], [5.299, 6.019, 12.558], [0.729, 10.032, 18.614], [3.804, 4.921, 15.547], [2.56, 1.008, 17.092], [9.514, 3.266, 16.569], [7.51, 2.69, 16.895], [6.164, 4.183, 16.652], [3.03, 10.15, 14.477], [6.684, 6.991, 16.095], [0.408, 4.871, 16.544], [0.956, 7.797, 15.716], [4.095, 3.449, 16.742], [7.778, 6.642, 14.781]]}, "run_times": ["melt and quench of 2 cells with the learned potential PET-MAD, 64 runs (170 atoms): 2,720 to 5,560 s each on 4 vCPUs (AMD EPYC, Intel Xeon).", "r²SCAN relaxation, 128 runs (170 atoms): 458 to 3,159 s each on 16 vCPUs (AMD EPYC, Intel Xeon).", "HSE06 single point, 4 runs (170 atoms): 828 to 1,350 s each on 16 vCPUs (AMD EPYC, Intel Xeon)."]}